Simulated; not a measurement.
{"material": "amorphous Hf₅₅Si₂₆Al₁₉ oxide", "nominal_atomic_percent": {"Al": 6.54, "Hf": 18.93, "O": 65.58, "Si": 8.95}, "how_its_cells_were_made": "The learned potential PET-MAD-S 1.6 cooled 6 melts of about 101 atoms (starting temperature 3900 to 4400 K) at 86 to 98 K/ps, with its pressure corrected to DFT's, to 45% of their starting temperature, and then to 300 K in a few ps. VASP, in r²SCAN+rVV10 without spin, then relaxed each glass's atoms and volume at 0 K. Springs kept the hot anions from pairing. So fast a quench leaves more disorder than a real glass has, and the composition may really crystallise or unmix.", "cell": "Number 1 of 6. One cell's values scatter about the glass's.", "atoms_in_the_cell": {"Al": 6, "Hf": 19, "O": 65, "Si": 9}, "structure": {"method": "A learned potential's quench, last relaxed in r²SCAN+rVV10 by our DFT code.", "cubic_cell_side_angstrom": 10.946, "positions_angstrom": {"Al": [[1.97, 5.15, 5.17], [5.35, 7.85, 5.77], [10.94, 7.82, 1.28], [1.9, 1.28, 10.23], [3.68, 1.61, 8.21], [1.29, 2.85, 3.25]], "Hf": [[9.75, 0.52, 5.24], [8.47, 5.74, 2.16], [10.37, 7.71, 4.55], [6.69, 5.19, 7.36], [10.69, 2.48, 0.99], [6.81, 2.08, 4.62], [2.68, 6.9, 2.41], [4.97, 10.16, 9.43], [1.74, 4.59, 0.26], [4.63, 3.56, 2.22], [3.62, 1.66, 4.73], [9.71, 10.38, 0.36], [8.05, 8.63, 6.98], [8.02, 0.72, 8.44], [7.46, 9.51, 3.37], [9.51, 4.22, 8.83], [0.36, 6.68, 7.48], [1.34, 10.09, 3.14], [1.26, 2.87, 6.96]], "O": [[5.34, 6.91, 4.34], [9.98, 8.28, 10.79], [8.92, 10.41, 9.56], [1.3, 8.54, 7.38], [4.72, 2.44, 0.61], [8.49, 9.78, 1.8], [7.24, 7.39, 2.59], [0.16, 1.47, 6.21], [3.21, 2.2, 6.56], [2.92, 5.73, 3.9], [3.36, 5.01, 1.44], [9.84, 7.72, 6.63], [1.86, 2.6, 0.43], [7.97, 0.38, 4.16], [0.38, 1.35, 2.83], [10.72, 9.84, 4.45], [2.6, 0.07, 4.28], [2.73, 4.53, 9.48], [0.3, 0.77, 10.8], [1.38, 3.49, 4.88], [3.76, 8.03, 6.36], [7.63, 4.88, 8.97], [6.16, 5.13, 2.4], [3.49, 0.55, 9.82], [2.66, 4.68, 6.73], [6.34, 0.86, 9.82], [6.58, 9.99, 7.97], [0.3, 4.47, 7.71], [0.63, 6.25, 5.49], [8.1, 7.86, 8.87], [8.92, 4.88, 6.79], [3.03, 9.12, 2.08], [6.68, 7.08, 6.7], [6.77, 2.34, 2.49], [8.9, 2.67, 4.96], [4.93, 2.74, 8.88], [8.89, 5.3, 4.17], [8.95, 10.54, 6.81], [3.67, 8.82, 8.86], [8.87, 3.74, 1.68], [6.94, 4.02, 5.62], [5.31, 0.65, 5.04], [1.23, 8.0, 3.45], [5.06, 3.03, 4.17], [4.83, 5.44, 7.96], [4.71, 7.36, 1.88], [6.9, 1.22, 6.67], [5.12, 9.45, 0.31], [6.23, 9.43, 5.69], [10.71, 3.94, 10.5], [5.53, 9.68, 2.91], [3.0, 2.54, 2.96], [9.12, 2.33, 8.5], [4.5, 0.16, 7.47], [8.52, 6.25, 0.24], [0.64, 4.0, 2.11], [1.28, 6.63, 0.94], [9.94, 7.08, 2.56], [2.44, 6.65, 8.24], [10.17, 6.32, 9.13], [8.46, 8.45, 4.77], [8.88, 1.39, 0.89], [1.9, 1.95, 8.61], [0.36, 9.54, 1.44], [7.03, 3.06, 10.85]], "Si": [[8.59, 4.24, 5.34], [5.84, 6.65, 2.87], [4.62, 9.07, 1.76], [9.05, 7.2, 9.97], [7.8, 2.57, 1.27], [5.68, 2.32, 10.25], [5.84, 10.86, 6.53], [2.84, 8.18, 7.66], [3.27, 5.24, 8.15]]}}, "density": {"method": "The volume that VASP's r²SCAN+rVV10 gave after the learned potential's quench.", "known_error": "It was 4% from the measured density (root mean square) in 45 oxide glasses and dense films.", "g_per_cm3": 6.14}, "thermal_conductivity": {"method": "Calculated by the harmonic theory of Allen and Feldman, in r²SCAN+rVV10 without spin, by our plane-wave PAW DFT code. That relaxed the cell's atoms again at its volume, to 0.003 eV/Å, and found its force constants by perturbation theory, at 500 eV and Γ. They were interpolated to 4×4×4 wavevectors, with the long-ranged forces of the Born charges. A mode's diffusivity sums its couplings to the others by the heat flux, and we gave that sum's delta function a Gaussian's standard deviation of 1.3 meV, which is four spacings of the lower half of the modes. The modes have Bose–Einstein statistics, and the structure is frozen at every temperature. Anharmonicity, the long free paths of sound waves, any electrons' heat and a film's interfaces are left out.", "known_error": "It usually reads low, and it failed its check on films. For about 55 bulk oxide glasses at room temperature, it gave a median 0.8 of the measured value, and 0.65 to 1.1 for eight in ten. About a quarter of those were measured as diffusivities, which we multiplied by our own heat capacities. For 19 oxide and nitride films the median was 0.8 too, but that range was 0.5 to 1.6, and it predicted the changes between one laboratory's films no better than assuming none. In–Zn and In–Ga–Zn oxides read 0.45 to 0.75, and no oxide of Hf or Zr could be checked. Other temperatures are nearly unchecked, and the cold values can be much lower still, as Si₃N₄'s was at 100 K.", "cautions": ["Some of these results are doubtful; see the notes after them."], "at_300_k_w_per_m_k": 0.662, "along_x_y_and_z_at_300_k_w_per_m_k": [0.662, 0.646, 0.678], "by_temperature_w_per_m_k": {"100 K": 0.348, "150 K": 0.463, "200 K": 0.548, "250 K": 0.613, "300 K": 0.662, "400 K": 0.728, "500 K": 0.768, "600 K": 0.793}, "notes_on_the_results": {"cautions": ["In this cell, some interpolated modes away from Γ are imaginary, and are left out."]}}, "dielectric_response": {"method": "Perturbation theory in r²SCAN+rVV10 by our DFT code, on a shifted 2×2×2 mesh, with the ions' part from the harmonic modes at Γ. One soft mode can dominate that part in a cell.", "known_error": "These weren't themselves checked against measurements. In 356 oxide cells both constants were a median 2% above those of a method in VASP, whose static constant erred by about 25% against measured oxides. That one was 1.6 to 1.8 times too high for five of nine films with much La or Zr, and only 0.4 to 0.6 of the four highest measured constants, those of Nb₂O₅, SrTa₂O₆, LaLuO₃ and a bismuth borate.", "electronic_dielectric_constant": 3.32, "static_dielectric_constant": 11.8, "mean_born_charges_e": {"Al": 2.83, "Hf": 4.74, "O": -2.12, "Si": 3.42}}, "run_times": ["r²SCAN+rVV10 relaxation, perturbation theory with a field and Allen–Feldman sums in our DFT code (99 atoms): 646 s on 16 vCPUs (AMD EPYC)."]}